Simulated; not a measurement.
{"formula": "Li4MnCr3(PO4)4", "space_group": "Pm", "property": "band gap", "method": {"name": "HSE06, without phonons or spin–orbit coupling", "program": "dft", "known_error": "In our tests on 44 magnetic insulators of 3d metals, HSE06 missed the measured gap, mostly an edge of absorption, by 0.7 eV on average, and was usually too wide."}, "notes": ["Excitations within a partly filled d shell can absorb light far below this gap.", "Coordinates of k are in the reciprocal axes of the conventional cell.", "The remaining notes are on the crystal's structure and ground state.", "r²SCAN+U can choose the wrong magnetic order, or give one to a crystal that really has none."], "caution": "The crystal's structure or ground state is in some doubt; see the notes after the results.", "structure": {"cell": {"a": 4.716, "b": 6.249, "c": 10.14, "beta": 90.75}, "sites": [["Li", "2c", 0, 0.2467, 0], ["Li", "2c", 0.49, 0.2472, 0.5077], ["Mn", "1a", 0.4593, 0, 0.2205], ["Cr", "1a", 0.0524, 0, 0.7177], ["Cr", "1b", 0.5529, 0.5, 0.789], ["Cr", "1b", 0.9365, 0.5, 0.2886], ["P", "1a", 0.5869, 0, 0.9067], ["P", "1a", 0.9108, 0, 0.4135], ["P", "1b", 0.0754, 0.5, 0.5974], ["P", "1b", 0.4073, 0.5, 0.0961], ["O", "1a", 0.2344, 0, 0.4112], ["O", "1a", 0.2606, 0, 0.901], ["O", "1a", 0.7081, 0, 0.0488], ["O", "1a", 0.795, 0, 0.5558], ["O", "1b", 0.1812, 0.5, 0.4532], ["O", "1b", 0.3025, 0.5, 0.9507], ["O", "1b", 0.7327, 0.5, 0.1063], ["O", "1b", 0.7498, 0.5, 0.6048], ["O", "2c", 0.2102, 0.3022, 0.6641], ["O", "2c", 0.2743, 0.3005, 0.1613], ["O", "2c", 0.7144, 0.1981, 0.8383], ["O", "2c", 0.7758, 0.1958, 0.3429]], "relaxed_in": "r²SCAN+U (U = 1.7 eV on Mn and 1 eV on Cr)", "starting_structure": "a calculated one from the Materials Project"}, "values": {"band_gap_eV": 3.49, "gap_type": "direct", "valence_top_at": "Γ", "conduction_bottom_at": "Γ", "least_direct_gap_eV": 3.49, "sizes_of_the_largest_moments_within_atomic_spheres_μB": {"Mn": 4.23, "Cr": 3.16}}, "ground_state": {"method": "r²SCAN+U", "program": "dft", "energy_above_hull_meV_per_atom": 35, "band_gap_eV": 1.69, "magnetic_order": "ferrimagnetic", "kind_of_order_is_decided_in_this_method": false}, "notes_on_the_results": {"notes": ["Both edges belong to the minority spin.", "The valence bands are as high at the zone-boundary point k = (0, 0, 0.5), to within 0.01 eV.", "The remaining notes are on the crystal's structure and ground state.", "The magnetic order is undecided, since the lowest states are too close to rank with confidence.", "The gap depends on the order: in r²SCAN+U and on the same k-points, another state, with opposed spins and no net moment, has a gap that is 0.14 eV wider."]}, "run_times": {"this_property": ["HSE06 single point with band energies (28 atoms, 30 k-points, bands at 6 k-points, spin-polarised): 2.3 min on 16 vCPUs (Intel Xeon)."]}}